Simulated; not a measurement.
{"formula": "Y3WAl3Ge2", "space_group": "P-62m", "property": "altermagnetism and spin splitting", "method": {"name": "r²SCAN", "program": "dft", "known_error": "Its classing of a given order agreed with a second analysis for all 137 antiferromagnets in our tests, so it is as sure as the calculated order and structure."}, "notes": ["These values belong to the calculated collinear order, which may well not be the real one, and another order would have others.", "The values leave out spin–orbit coupling.", "The remaining notes are on the crystal's structure and ground state.", "The magnetic orders were compared without spin–orbit coupling, which is strong on W, and can change which is lowest.", "r²SCAN can give a metal moments that are too large, or that the real one lacks, and can choose the wrong order."], "caution": "The crystal's structure or ground state is in some doubt; see the notes after the results.", "structure": {"cell": {"a": 7.003, "c": 4.319}, "sites": [["Y", "3f", 0.4279, 0, 0], ["W", "1a", 0, 0, 0], ["Al", "3g", 0.7666, 0, 0.5], ["Ge", "2d", "1/3", "2/3", 0.5]], "relaxed_in": "r²SCAN", "starting_structure": "a calculated one from the Alexandria database"}, "values": {"is_altermagnet": false, "largest_spin_moment_within_a_sphere_μB": 0.96}, "ground_state": {"method": "r²SCAN", "program": "dft", "energy_above_hull_meV_per_atom": 87, "magnetic_order": "antiferromagnetic", "kind_of_order_is_decided_in_this_method": false}, "notes_on_the_results": {"notes": ["In the calculated order, spins are parallel out to 4.32 Å, and opposed in 2/3 of the W–W pairs at 7.00 Å and in 2/3 at 8.23 Å. The real crystal's pattern can be another.", "It isn't an altermagnet, since a translation takes one spin's atoms to the other's, which makes the two spins' bands the same at every k-point. None of the orders that were searched is one.", "The remaining notes are on the crystal's structure and ground state.", "The magnetic order is undecided, since the lowest states are too close to rank with confidence."]}}